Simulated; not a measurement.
{"formula": "Cm3P2S", "space_group": "Immm", "property": "relaxed structure and formation energy", "method": {"name": "r²SCAN", "program": "dft", "known_error": "On compounds of Pa to Cm in our tests, with or without rVV10, it missed over 50 measured formation enthalpies by 0.07 to 0.08 eV per atom and 147 volumes by 2.2% on average."}, "notes": ["DFT took every step of the relaxation. No distortion of lower symmetry was looked for, except any that an order of spins or orbitals brings, so the crystal may be unstable against one.", "The values with spin–orbit coupling rest on a further run, with no atom moved and the spins started along c. All the others leave it out. With Pa to Cm we haven't tested the coupling's effect on the formation energy against measurement, and it can differ much between functionals and between programs.", "The hull is built from a list of measured and predicted phases of these elements, in the same method. Most of those were relaxed by a learned potential and then loosely by DFT, which in a few left the potential's cell as it was.", "In our tests the cohesive energies of Th to Cm missed by up to 1 eV per atom.", "The density takes Cm's mass number as 247.", "The states at the Fermi level are averaged over about 0.1 eV.", "A label such as Cm1 counts that element's sites, in the structure's order.", "Nearly all the compounds of Cm from which the hull is built are copies of like elements' compounds, so a missing competing phase is likelier than usual.", "Curium has no stable isotope, so this crystal is radioactive.", "r²SCAN can choose the wrong magnetic order in a metal."], "structure": {"cell": {"a": 4.059, "b": 5.739, "c": 12.172}, "sites": [["Cm", "2a", 0, 0, 0], ["Cm", "4i", 0, 0, 0.3295], ["P", "4j", 0.5, 0, 0.166], ["S", "2d", 0.5, 0, 0.5]], "relaxed_in": "r²SCAN", "before_relaxation": {"source": "a guess, made by putting other elements into another crystal's structure, with its cell estimated from like compounds, by learned potentials and a fit to DFT's volumes", "space_group": "Immm", "cell": {"a": 4.057, "b": 5.731, "c": 12.166}, "sites": [["Cm", "2a", 0, 0, 0], ["Cm", "4i", 0, 0, 0.3298], ["P", "4j", 0.5, 0, 0.1661], ["S", "2d", 0.5, 0, 0.5]]}}, "values": {"formation_energy_eV_per_atom": -1.887, "energy_above_hull_meV_per_atom": 0, "cohesive_energy_eV_per_atom": 5.4, "band_gap_eV": 0.0, "states_at_fermi_level_per_eV_per_atom": 0.27, "unenhanced_sommerfeld_coefficient_mJ_per_K2_per_mol_of_atoms": 0.63, "density_g_per_cm3": 9.78, "volume_Å3_per_atom": 23.63, "magnetic_order": "antiferromagnetic", "kind_of_order_is_decided_in_this_method": true, "net_moment_μB_per_formula_unit": 0.0, "formation_energy_with_spin_orbit_eV_per_atom": -1.873, "band_gap_with_spin_orbit_eV": 0.0, "states_at_fermi_level_with_spin_orbit_per_eV_per_atom": 0.27, "dimensions_of_bonding": 3, "is_polar": false, "nearest_neighbours_Å": {"Cm–P": 2.84, "Cm–S": 2.87}, "neighbours": {"Cm1": "4 P at 2.86 Å and 2 S at 2.87 Å [CmP₄S₂ octahedron]", "Cm2": "4 P (2 at 2.84 and 2 at 2.87 Å) and 2 S at 2.90 Å [CmP₄S₂ octahedron]", "P": "6 Cm (2 at 2.84, 2 at 2.86 and 2 at 2.87 Å)", "S": "6 Cm (2 at 2.87 and 4 at 2.90 Å)"}, "lowest_mixture_of_other_formulas": [{"formula": "Cm4P3S", "space_group": "I4/mmm", "share_of_atoms": 0.667, "formation_energy_eV_per_atom": -1.839, "structure_is_by_analogy": true}, {"formula": "Cm2PS", "space_group": "I4_1/amd", "share_of_atoms": 0.333, "formation_energy_eV_per_atom": -1.969, "structure_is_by_analogy": true}], "energy_above_that_mixture_meV_per_atom": -5}, "notes_on_the_results": {"notes": ["Through its 4 P and 2 S, each Cm shares edges with 12 Cm, and corners with 6 Cm (Cm–P/S–Cm 178 to 180°).", "The formation energy is relative to antiferromagnetic distorted double hcp Cm, black P (measured enthalpies usually start from red P or else from white P, which lies higher) and orthorhombic S₈.", "An estimate puts this formula's other structure higher. It rests on a stored DFT result in the DFT code's r²SCAN+rVV10, shifted by a fit to the scale of the DFT code's r²SCAN. Only the shift depends on a structure that a learned potential relaxed.", "The relaxed crystal is itself among the listed phases, one built by analogy with a form of Sm₃P₂S.", "Its electrons could fill whole bands, but these overlap the next by at least 1.54 eV."]}, "run_times": {"relaxation_and_ground_state": ["r²SCAN single point, 9 runs (6 atoms, spin-polarised): from 21 s (64 k-points) to 1.8 min (576 k-points) on 4 vCPUs (Intel Xeon), summing to 11 min.", "r²SCAN single point, 11 runs (12 atoms, spin-polarised): from 15 s to 52 s (both of those: 160 k-points, light settings) on 16 vCPUs (Intel Xeon), summing to 6.2 min.", "r²SCAN relaxation, 4 runs (spin-polarised, 4 steps): from 35 s (6 atoms, 243 k-points) to 2.5 min (12 atoms, 288 k-points) on 16 vCPUs (Intel Xeon), summing to 6.2 min.", "r²SCAN single point with band energies (12 atoms, 288 k-points, bands at 241 k-points, spin-polarised): 1.8 min on 16 vCPUs (Intel Xeon).", "r²SCAN single point with density of states (12 atoms, 100 k-points, 800-point k-mesh for the density of states, spin-polarised): 21 s on 16 vCPUs (AMD EPYC).", "r²SCAN+SOC single point with density of states (12 atoms, 100 k-points, 800-point k-mesh for the density of states): 15 min on 16 vCPUs (Intel Xeon).", "Together these used 8.6 vCPU-hours."]}}